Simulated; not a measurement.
{"formula": "Ga7Sn", "space_group": "I4/mmm", "property": "electric field gradients and quadrupole couplings", "method": {"name": "r²SCAN", "program": "dft", "known_error": "In our tests on 74 crystals, 83 quadrupole couplings of various elements lay typically 10% from the measured ones, and within 25% four times in five, though small ones can be far off."}, "notes": ["The gradients are for atoms at rest. Vzz is the tensor's principal value of largest size. A coupling is the size of eQVzz/h, for the isotope's tabulated quadrupole moment Q (Stone, IAEA, INDC(NDS)-0833, 2021). A site's number counts its element's sites in the structure's order.", "Spin–orbit coupling is left out, which can move the gradients at and beside Sn. In our tests it moved some heavy elements' by next to nothing, and Bi's in Bi₂Se₃ by over half.", "The remaining notes are on the crystal's structure and ground state.", "r²SCAN puts grey tin, the reference for Sn, about 0.1 eV per atom too far below white tin, the metal (against the real difference in Mehl et al., arXiv:2010.07168). So a metal's formation energy can be about 0.1 eV too high for each Sn atom, as our fit to measured intermetallics also finds, with a wide scatter. That changes its energy above the hull only where elemental Sn is a competing phase."], "caution": "Some of these results are doubtful; see the notes after them.", "structure": {"cell": {"a": 4.082, "c": 18.536}, "sites": [["Ga", "2a", 0, 0, 0], ["Ga", "4e", 0, 0, 0.2485], ["Ga", "8g", 0, 0.5, 0.1332], ["Sn", "2b", 0, 0, 0.5]], "relaxed_in": "r²SCAN", "starting_structure": "a calculated one from the Alexandria database"}, "values": {"sites": {"Ga1": {"Vzz_1e21_V_per_m2": 5.27, "asymmetry": 0.0, "Vzz_axis": "along c", "isotope": "69Ga", "quadrupole_coupling_size_MHz": 21.8, "highest_NQR_line_MHz": 10.9}, "Ga2": {"Vzz_1e21_V_per_m2": 1.37, "asymmetry": 0.0, "Vzz_axis": "along c", "isotope": "69Ga", "quadrupole_coupling_size_MHz": 5.67, "highest_NQR_line_MHz": 2.84}, "Ga3": {"Vzz_1e21_V_per_m2": 1.97, "asymmetry": 0.03, "Vzz_axis": "along c", "isotope": "69Ga", "quadrupole_coupling_size_MHz": 8.14, "highest_NQR_line_MHz": 4.07}, "Sn": {"Vzz_1e21_V_per_m2": 8.81, "asymmetry": 0.0}}}, "ground_state": {"method": "r²SCAN", "program": "dft", "energy_above_hull_meV_per_atom": 170, "magnetic_order": "none"}, "notes_on_the_results": {"notes": ["By Löwdin's projections, Ga1's p orbital along the axis of Vzz holds 0.52 electrons, and the two across it 0.63 each on average; Ga2's p orbital along the axis of Vzz holds 0.57 electrons, and the two across it 0.60 each on average; Ga3's p orbital along the axis of Vzz holds 0.55 electrons, and the two across it 0.59 each on average. These counts move charge from anions to cations, so they compare only between sites with like neighbours, and to about 0.03 electron. In our tests an imbalance of under 0.2 electron followed the gradient poorly.", "At Sn, a coarser mesh of k-points may change the gradient by up to a quarter, or by 0.04 × 10²¹ V/m² where it is small."]}, "run_times": {"this_property": ["r²SCAN single point with electric field gradients (8 atoms, 2,700 k-points): 8 s on 16 vCPUs (AMD EPYC).", "r²SCAN single point with electric field gradients (8 atoms, 1,600 k-points): 50 s on 4 vCPUs (Intel Xeon).", "r²SCAN single point (8 atoms, 576 k-points): 35 s on 4 vCPUs (Intel Xeon).", "Together these used 7.8 vCPU-minutes."]}}